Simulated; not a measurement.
{"formula": "La2Ni3RhAs4", "space_group": "P-4m2", "property": "orbital make-up of the electronic states", "method": {"name": "r²SCAN, with Löwdin's projections of the states", "program": "our DFT code", "known_error": "In our tests on 61 crystals, our DFT code and VASP agreed within 0.05 eV on a centre and 1 point on a share nine times in ten, but another choice of orbitals often changes a share by 10 to 60% of itself, and typically moves a centre by 0.1 eV, or by 0.3 for an early metal's d and 0.7 for a metal's p."}, "notes": ["Our DFT code projects the states on free atoms' orbitals, made orthogonal by Löwdin's method, and our own script averages over energy, so counts and shares are approximate.", "A shell's centre is the mean energy of the middle 80% of its filled states, over all its element's atoms, and its marks are the means around their 10% and 90% points. Its count includes its share of the bonds, so a formally empty shell has one too.", "Energies are from the Fermi level, and states are counted down to −12 eV, or −17 for La 5d, As 4s and As 4p. A shell may have gaps between its marks, so its centre is a mean and needn't be a level. Weight in a distant band can pull a mark far out, and the centre too.", "Densities of states are of both spins, and are converged to about 5%, except beside narrow peaks and in dips. Those at the Fermi level are averaged over about 0.1 eV, so beside a steep edge they take in its tail.", "The rest of the states lies in shells that aren't named, such as most elements' outer s, or in no orbital, as between the atoms. Most metals' empty p shells aren't projected on, so their neighbours' counts and shares take in part of that weight.", "The d shell of La is wide enough to take in part of the neighbours' states, so its weight in the filled states and at the Fermi level can be too high.", "The f shell of La is empty in the free atom, so its count is mixed in from other states, and its weight in the filled states and at the Fermi level depends much on the projection.", "The remaining notes are on the crystal's structure and ground state.", "r²SCAN can give a metal moments that are too large, or that the real one lacks, and can choose the wrong order."], "caution": "The crystal's structure or ground state is in some doubt; see the notes after the results.", "structure": {"cell": {"a": 4.26, "c": 9.62}, "sites": [["La", "2g", 0, 0.5, 0.2533], ["Ni", "1a", 0, 0, 0], ["Ni", "2g", 0, 0.5, 0.6123], ["Rh", "1b", 0.5, 0.5, 0], ["As", "1c", 0.5, 0.5, 0.5], ["As", "1d", 0, 0, 0.5], ["As", "2g", 0, 0.5, 0.8621]], "relaxed_in": "r²SCAN", "starting_structure": "a calculated one from the Alexandria database"}, "values": {"filled_shells": {"La 5d": {"electrons_per_atom": 2.3, "centre_eV": null, "lower_mark_eV": null, "upper_mark_eV": -0.6}, "La 4f": {"electrons_per_atom": 0.2, "centre_eV": -2.09, "lower_mark_eV": -5.4, "upper_mark_eV": -0.4}, "Ni 3d": {"electrons_per_atom": 8.8, "centre_eV": -2.34, "lower_mark_eV": -4.1, "upper_mark_eV": -1.2}, "Rh 4d": {"electrons_per_atom": 8.3, "centre_eV": -2.82, "lower_mark_eV": -4.9, "upper_mark_eV": -1.0}, "As 4s": {"electrons_per_atom": 1.6, "centre_eV": -11.75, "lower_mark_eV": -12.9, "upper_mark_eV": -6.9}, "As 4p": {"electrons_per_atom": 3.6, "centre_eV": -4.16, "lower_mark_eV": -6.2, "upper_mark_eV": -1.2}}, "states_at_the_fermi_level_per_eV_per_atom": 0.4, "mean_states_per_eV_per_atom_in_ranges_from_the_fermi_level": {"−1.5 to 0 eV": 0.6, "−0.3 to 0 eV": 0.34, "0 to 0.3 eV": 0.59, "0 to 1.5 eV": 0.39}, "shares_at_the_fermi_level_percent": {"Ni 3d": 39, "As 4p": 21, "Rh 4d": 19, "La 5d": 13, "La 4f": 3, "As 4s": 2, "the rest": 4}, "states_at_the_fermi_level_per_eV_per_atom_of_its_element": {"La 5d": 0.26, "La 4f": 0.063, "Ni 3d": 0.52, "Rh 4d": 0.73, "As 4s": 0.017, "As 4p": 0.2}}, "ground_state": {"method": "r²SCAN", "program": "our DFT code", "energy_above_hull_meV_per_atom": 25, "magnetic_order": "ferromagnetic", "kind_of_order_is_decided_in_this_method": false}, "notes_on_the_results": {"notes": ["Part of La 5d lies far down, among the s bands, which pull its lower mark down to −9.7 eV, and can pull its centre too, which comes out at −3.25 eV, so neither is given as a value.", "Within 1.5 eV of the Fermi level the density of states, per eV and atom and averaged over about 0.1 eV, is highest (1.18) at the lower end of that range. Within 1.5 eV of the Fermi level it is lowest (0.20) at +1.10 eV.", "The remaining notes are on the crystal's structure and ground state.", "The magnetic order is undecided, since the lowest states are too close to rank with confidence."]}, "run_times": {"this_property": ["Our DFT code, r²SCAN single point with density of states (10 atoms, 256 k-points, 1,792-point k-mesh for the density of states, spin-polarised): 85 s on 16 vCPUs (AMD EPYC)."]}}